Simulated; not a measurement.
{"formula": "HfO2", "space_group": "Pbca", "property": "point defect", "of": {"defect": "interstitial O"}, "method": {"name": "r²SCAN supercell at one k-point, searched from several starting structures in PBEsol, relaxed in VASP, given its energies by single points in our DFT code, corrected for its size, and set against HSE06's band edges, with VASP's changes of energy in a larger supercell of 192 atoms", "program": "VASP 6.6.1 for the supercells' structures, with our DFT code for their energies, our DFT code for the band edges and the permittivity, and pydefect 0.10.1 for the correction", "known_error": "This sort of defect wasn't checked systematically, but donors' levels deeper than 0.1 eV were 0.4 eV from measured ones on average, and anion vacancies' 0.6 eV; formation energies were 0.5 eV off for Schottky and Frenkel pairs, nearly all in halides, and a like calculation of neutral oxygen vacancies was 0.8 eV off; those tests had no larger supercell. All those tests but the oxygen vacancies' had VASP's energies for the supercells, and not our DFT code's. The cells weren't relaxed again in our DFT code, which would usually change the energies only slightly. A capture's relaxation and emission peak are more sensitive to that."}, "notes": ["Charges from +2 to −2 were calculated, in a supercell of 96 atoms whose images lie 10.5 Å apart. There, at one mean-value k-point, away from Γ, VASP relaxed 25 defect structures with PBEsol, and then, with r²SCAN, the best at each charge that the defect held. A relaxation stops, often at its first step in the second functional, once it is predicted to gain under 4 meV more in the first or 8 meV in the second, and that gain is counted. One that runs out of steps may have up to 50 meV left. The size correction (after Kumagai and Oba) uses a static permittivity of 19 to 23 by axis.", "The remaining notes are on the crystal's structure and ground state.", "The measured crystal that matches it was made under high pressure, and may be only metastable at normal pressure.", "A real form can lie above another if it is made at high pressure or temperature. DFT can also misrank two forms, as r²SCAN puts rutile above anatase, and hcp Co above bcc.", "The gap in r²SCAN is typically 20 to 30% too narrow, by our tests."], "caution": "Some of these results are doubtful; see the notes after them.", "structure": {"cell": {"a": 5.063, "b": 10.012, "c": 5.23}, "sites": [["Hf", "8c", 0.2453, 0.1155, 0.0351], ["O", "8c", 0.0023, 0.0229, 0.7385], ["O", "8c", 0.1275, 0.7102, 0.3742]], "relaxed_in": "r²SCAN", "starting_structure": "a measured one from the Crystallography Open Database"}, "values": {"host_band_gap_eV": 5.97, "stable_charges": [2, 1, 0, -2], "transition_levels": [{"charges": "+2/+1", "above_valence_band_eV": 0.67, "below_conduction_band_eV": 5.3}, {"charges": "+1/0", "above_valence_band_eV": 1.03, "below_conduction_band_eV": 4.94}, {"charges": "0/-2", "above_valence_band_eV": 2.42, "below_conduction_band_eV": 3.54}], "formation_energy_with_fermi_level_at_valence_band_top_eV": {"+2": 1.28, "+1": 1.94, "0": 2.97, "-1": 5.75, "-2": 7.82}, "formation_energy_with_fermi_level_in_mid_gap_eV": 1.85, "growth_for_these_energies": {"favours_the_defect": "most", "chemical_potentials_from_elements_at_0_K_eV": {"O": -1.1}, "in_equilibrium_with": ["O₂ gas at 1000 K and 1 bar"]}, "opposite_growth": {"chemical_potentials_from_elements_at_0_K_eV": {"O": -5.65}, "in_equilibrium_with": ["solid Hf₆O (structure by analogy)"], "adds_to_formation_energy_eV": 4.55}, "unpaired_electrons": {"+2": 0, "+1": 1, "0": 0, "-2": 0}, "capture_of_a_carrier": {"charge_before": 0, "captures": "electron", "zero_phonon_line_eV": 3.19, "relaxation_energy_eV": null, "mean_phonon_energy_meV": null, "huang_rhys_factor": null, "classical_barrier_to_nonradiative_capture_eV": null, "emission_peak_if_radiative_eV": null, "emission_width_at_300_K_eV": null}}, "ground_state": {"method": "r²SCAN", "program": "our DFT code", "energy_above_hull_meV_per_atom": 15, "magnetic_order": "none"}, "notes_on_the_results": {"notes": ["Aligned by the mean electrostatic potential, HSE06's valence-band top lies 0.72 eV below r²SCAN's, and its conduction-band bottom 0.46 eV above r²SCAN's, whose gap is 4.79 eV with the supercell's settings. These values leave out spin–orbit coupling, which hardly changes the ground state's gap. Unless it is said below, a deep level stays put while those edges move, so its depth changes by that edge's shift.", "The formation energies and levels are from single points in our DFT code with r²SCAN, at the same k-point, on the structures that VASP relaxed: the perfect cell's and the defect's at charges of +2, +1, 0, −1 and −2. The elements' energies are our DFT code's too, as the chemical potentials are. The structures, the spins, the orbitals that decide which states count, the changes in the larger supercell and the relaxation that follows a capture are VASP's. So are r²SCAN's own gap and band edges above, and the energy by which the perfect crystal traps a carrier, which therefore compares only roughly with the energies here.", "With r²SCAN, VASP also relaxed the states that are stable or nearly so in a larger supercell, of 192 atoms whose images lie 14.2 Å apart, and corrected them likewise. That changed their energies by +0.08 eV at +2, 0.00 eV at +1, −0.03 eV at 0, −0.08 eV at −1 and −0.07 eV at −2. The results include those changes, while the structures, the relaxation that follows a capture and any other state's energy are the first cell's. Counting from the valence-band top, the first cell alone gave (+2/+1) at 0.75 eV; (+1/0) at 1.05 eV; (0/−2) at 2.45 eV.", "The level (0/−2) takes more than one electron at once (negative U), and there the charge −1 lies 0.36 eV higher.", "At a charge of −2, it has 3 Hf at 2.04 to 2.07 Å and 5 O at 2.21 to 2.44 Å, and one O atom has moved 1.0 Å away from it. At a charge of 0, it has 1 O at 1.49 Å, and one O atom has moved 0.8 Å away from it. At a charge of +1, with one unpaired electron and 67% of the atoms' spin on two O, it has 1 O at 1.36 Å, and one O atom has moved 0.7 Å away from it. At a charge of +2, it has 1 O at 1.49 Å, and one O atom has moved 1.2 Å away from it.", "From its element at 0 K, whatever else that would form, it costs 1.10 eV less.", "At a charge of 0 the defect can capture an electron from the conduction-band bottom, which frees 3.19 eV. The energy that the atoms then give to phonons is uncertain, since before they move the captured carrier may lie partly in a band, so it isn't given, and nor is what follows from it. Any error in HSE06's gap passes into these energies. This capture is at the level (0/−1), 2.78 eV above the valence-band top and 3.19 eV below the conduction-band bottom. That isn't among the levels above, since the state at a charge of −1 misses being stable by 0.36 eV where it comes nearest. In that state, with one unpaired electron and 78% of the atoms' spin on two O, it has 3 O at 1.99 to 2.37 Å and 3 Hf at 2.05 to 2.25 Å, and one O atom has moved 1.0 Å away from it.", "O₂ is taken as no richer than at 1000 K and 1 bar, and all else is at 0 K. With the Fermi level less than 2.06 eV below the conduction-band bottom its energy is below zero, so it would form until it had pushed the Fermi level back.", "The level (+2/+1) lies inside r²SCAN's own valence band, and would leave the gap if it moved with that edge to HSE06's. By this method, the last hole at a charge of +2 is bound hardly more deeply, if at all, than one that traps itself in the perfect crystal, which gains 0.63 eV with its self-interaction avoided. So it may belong or pass to the host, and that charge may not be stable. Each charge's spin was chosen in PBEsol, at a k-point that splits degenerate levels, so a higher one may be the true one. Only its likeliest places were calculated, so a lower one may have been missed. Only the nearest neighbours are listed, so longer bonds may be left out. HSE06 often makes so wide a gap too narrow, by a few tenths of an eV or, in the widest, by over 2 eV, so levels may lie further from one edge or both than is given, and one just inside the true gap may be missed. The edges' error also passes into the formation energies of charged states, and of those with a shallow or localised carrier.", "The remaining notes are on the crystal's structure and ground state.", "The crystal lies 15 meV per atom above another structure of this formula, a measured one (COD 1528988) in space group P2_1/c."]}, "run_times": {"this_property": ["Our DFT code, r²SCAN single point, 7 runs: from 27 s (24 atoms, 48 k-points) to 2.1 min (97 atoms, 1 k-point, spin-polarised, charged cell) on 4 vCPUs, summing to 9.3 min.", "Our DFT code, HSE06 single point with band energies (24 atoms, 18 k-points, bands at 8 k-points): 4.3 min on 16 vCPUs (Intel Xeon).", "Our DFT code, r²SCAN single point with band energies (24 atoms, 64 k-points, bands at 4 k-points): 20 s on 4 vCPUs (AMD EPYC).", "Our DFT code, r²SCAN DFPT Γ-point phonons, permittivity and Born charges with their ground state (24 atoms, 48 k-points, further k-points of its own for the field's response): 2.5 min on 4 vCPUs (AMD EPYC 9R05).", "pydefect, finite-size charge corrections, 27 runs: 2 to 3 s each on 4 vCPUs, summing to 72 s.", "Its runs, timed or not, include those on the perfect crystal, and any on an element, but not those behind its hull of competing phases."]}}